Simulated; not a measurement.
{"formula": "HgReO4Cl", "space_group": "C2/m", "property": "band gap", "method": {"name": "HSE06, without phonons or spin–orbit coupling, but for the values that name the coupling", "program": "dft", "known_error": "In our tests on crystals of molecules or rare-gas atoms, HSE06's gap was 2 to 4.6 eV narrower than our G₀W₀'s and 3.8 narrower than one measured band gap, though 0.3 above one edge of absorption."}, "notes": ["HSE06's band edges were sought on its k-mesh, at points where the ground state's bands lie at or near their edges, and where its own levels pointed to a narrower gap. So a place that symmetry doesn't fix is usually taken from those bands, and is only rough.", "The change that spin–orbit coupling makes to the gap is from HSE06 made self-consistent with it.", "Coordinates of k are in the reciprocal axes of the conventional cell."], "values": {"band_gap_eV": 4.27, "gap_type": "indirect", "valence_top_at": "Γ", "conduction_bottom_at": "near k = (0.96, 0.14, −0.33)", "least_direct_gap_eV": 4.4, "least_direct_gap_at": "near k = (0.86, 0.26, −0.16)", "band_gap_with_spin_orbit_eV": 4.22, "least_direct_gap_with_spin_orbit_eV": 4.35}, "structure": {"cell": {"a": 10.869, "b": 7.512, "c": 7.371, "beta": 119.15}, "sites": [["Hg", "4i", 0.1996, 0, 0.128], ["Re", "4i", 0.3807, 0, 0.7029], ["O", "4i", 0.3526, 0, 0.4482], ["O", "4i", 0.439, 0, 0.1325], ["O", "8j", 0.1959, 0.3137, 0.2604], ["Cl", "4i", 0.0393, 0, 0.7751]], "relaxed_in": "r²SCAN+rVV10", "starting_structure": "a calculated one from the Alexandria database"}, "ground_state": {"method": "r²SCAN+rVV10", "program": "dft", "energy_above_hull_meV_per_atom": 27, "band_gap_eV": 3.35, "band_gap_with_spin_orbit_eV": 3.3, "magnetic_order": "none"}, "run_times": {"this_property": ["HSE06 single point with band energies, 2 runs (14 atoms): 15 s (18 k-points, bands at 3 k-points) and 28 s (3×3×3 k-mesh, bands at 8 k-points) on 16 vCPUs (Intel Xeon).", "HSE06+SOC single point with band energies (14 atoms, 18 k-points, bands at 3 k-points): 2.0 min on 16 vCPUs (Intel Xeon).", "Together these used 44 vCPU-minutes."]}}